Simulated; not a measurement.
{"material": "amorphous SiO₂/largely crystalline HfO₂ with an oxide layer of 75% Ge and 25% Y", "family": "dipole layers between amorphous silica and largely crystalline hafnia", "design": {"dopant": "Ge", "codopant": "Y", "share": 25}, "added_cations_1e14_per_cm2": {"Ge": 5.44, "Y": 1.81}, "method": "Learned potentials made this structure. NEP89 quenched the two films, and PET-MAD relaxed them, and then, with every mass set to 25 u, melted the middle of the stack at 5000 K, held it at 3200 K for 4.5 ps, cooled it to 1400 K in 9 ps and then to 100 K, and relaxed it. r²SCAN at 500 eV (PAW, Γ point, dipole correction) then relaxed it for up to 12 steps, towards 0.12 eV/Å. Atoms tagged 0 stayed where the potentials put them, and those tagged 2 moved as one body. The undoped stacks' and crystalline oxides' values were calculated beforehand in the DFT code, with the same PAW files. A threshold shift is the vacuum step of a blank, which is the same stack with a layer of HfO₂, less this stack's.", "check_against_measurements": "This method missed its check: for six elements, differences between mean shifts were 0.32 V off, where 0.25 was allowed and predicting no change gives 0.44. That supports a large change's direction, and not its size. The other quantities are unchecked. No measured shift was compared for Ge. Measured with Y alone, in other stacks: −0.14 V for 0.1 nm of its oxide, and −0.22 V for 0.7 nm (Zheng et al., IEEE Transactions on Electron Devices, 2022).", "limits": "There is no silicon channel, gate metal or fixed charge, and the layer was put at the interface by hand. The potentials have no explicit long-range electrostatics. PET-MAD's energies favour large dipoles more than r²SCAN's do, so it probably exaggerates differences between layers. The slab's free faces can set its gap. The melt's height is fixed by an assumed volume for each oxide, which the added thickness mostly repeats.", "note": "This is one small glass. Its step scatters from glass to glass by 0.6 to 1.2 V, depending on the layer, so only the mean of many is a prediction. A state's shares are as the DFT code divides it among the atoms, and another division would give other shares.", "zero_of_the_shifts": "The blank only adds HfO₂ to HfO₂, which should shift nothing, yet its vacuum step lies 0.26 ± 0.05 V from that of the stack with no layer, for an unknown cause. So the zero of these shifts is unsure by about that much, and those from the blank were mostly more negative than the measured ones. This layer's mean shift is negative from the blank and positive from the stack with no layer, so the calculation doesn't show which way it moves a threshold.", "threshold_shift_of_all_cells_V": {"mean": -0.084, "standard_error": 0.071, "cells": 126, "mean_from_the_stack_with_no_layer": 0.177}, "r2SCAN": {"vacuum_step_hafnia_less_silica_eV": -1.937, "slab_gap_eV": 4.271, "highest_filled_state_shares": {"O": 0.95, "Si": 0.0, "Hf": 0.04, "Ge": 0.0, "Y": 0.0}, "lowest_empty_state_shares": {"O": 0.56, "Si": 0.01, "Hf": 0.26, "Ge": 0.16, "Y": 0.01}, "threshold_shift_V": 0.707, "largest_force_left_eV_per_angstrom": 0.051, "dopants": {"Ge": {"effective_coordination_number": 4.11, "oxygen_bond_angstrom": 1.762, "share_of_its_oxygens_on_Si": 0.23, "share_of_its_oxygens_on_Hf": 0.59}, "Y": {"effective_coordination_number": 5.07, "oxygen_bond_angstrom": 2.244, "share_of_its_oxygens_on_Si": 0.27, "share_of_its_oxygens_on_Hf": 0.64}}, "Si_O_Si_bridges": 44, "oxygens_on_one_Si": 8, "O_O_bonds": 0}, "structure_from_the_learned_potentials": {"cell_angstrom": [10.5, 10.5, 29.0], "elements": "O Si O O Si Si O O O O O Si O Si O Si O O Si O O O O Si Si O Si O Si O Si O O O Si Si O O Si O O O Si O Si O Si Si Si O O O Si Si O O O Si O O O O O O O Si O O O O O O O O O Hf Hf O O O O O O O O Hf O O O O O O O Hf O O O O O O Hf Hf O O O O Hf O Hf Hf O O O Hf Hf O O O O Hf O O O Hf O Hf O O O Hf Hf Hf O Hf O Hf O Hf Hf Hf Hf O O Hf Ge O O Ge Ge O Y Y Ge O Ge O Ge O O O O O O O O O O", "tags": "10000011001001100010110110111100101010111001000100110000111000100000101021221112222212211222121221111221111112211112122111212222222222111122111111111111111111111111111", "positions_angstrom": [[8.607, 9.442, 9.638], [5.124, 1.172, 6.203], [5.323, 3.706, 8.541], [8.865, 1.651, 5.906], [7.66, 2.62, 6.425], [10.136, 1.412, 6.876], [8.561, 0.173, 12.011], [3.976, 0.213, 10.445], [8.237, 4.099, 6.172], [4.528, 6.225, 8.547], [2.35, 8.899, 12.604], [8.641, 9.618, 8.033], [7.549, 8.554, 5.181], [4.8, 1.312, 11.284], [3.732, 2.5, 11.511], [0.167, 6.698, 8.567], [8.772, 8.165, 7.331], [3.753, 8.69, 9.008], [2.944, 10.017, 9.397], [9.89, 0.076, 7.754], [9.814, 4.321, 10.116], [5.328, 9.272, 14.635], [0.75, 8.021, 7.771], [9.338, 5.693, 10.837], [1.172, 9.567, 11.764], [2.434, 0.303, 8.067], [6.706, 7.146, 11.079], [7.725, 5.875, 10.78], [2.609, 3.437, 10.845], [3.322, 4.531, 9.945], [5.025, 7.752, 8.591], [9.002, 6.321, 5.362], [6.016, 1.811, 10.296], [10.246, 2.674, 7.904], [9.758, 1.265, 11.996], [6.013, 2.256, 8.738], [0.731, 0.581, 12.269], [3.163, 4.462, 7.144], [10.406, 2.92, 9.543], [1.93, 4.177, 12.099], [7.669, 8.246, 11.795], [3.552, 1.296, 5.823], [1.809, 5.321, 6.841], [0.699, 7.167, 14.815], [9.44, 5.14, 6.391], [1.423, 5.681, 8.394], [2.34, 0.419, 6.457], [2.212, 4.393, 13.653], [8.935, 7.883, 5.722], [7.305, 10.165, 7.308], [1.595, 9.682, 10.198], [8.898, 3.138, 16.3], [4.047, 4.688, 8.536], [1.264, 8.144, 6.222], [5.156, 1.198, 7.841], [0.493, 4.634, 6.121], [6.224, 7.818, 9.666], [8.78, 9.26, 11.246], [9.661, 1.838, 10.48], [9.471, 5.82, 7.868], [0.996, 1.225, 6.051], [10.416, 8.448, 5.318], [9.878, 5.85, 12.35], [2.024, 6.709, 5.975], [6.22, 2.295, 5.713], [6.49, 9.203, 6.26], [7.465, 2.416, 8.029], [5.609, 8.139, 7.116], [10.134, 6.893, 10.052], [2.268, 9.375, 5.934], [1.486, 2.747, 9.915], [5.518, 10.246, 5.525], [4.275, 5.08, 23.769], [2.226, 5.256, 16.461], [6.76, 10.329, 22.001], [8.234, 3.33, 23.388], [9.4, 6.74, 19.462], [5.167, 8.541, 20.2], [10.449, 8.637, 20.138], [1.51, 3.326, 22.002], [4.277, 8.578, 23.765], [6.757, 3.331, 22.006], [9.482, 3.338, 21.801], [4.278, 1.579, 23.766], [10.248, 8.775, 11.762], [5.645, 5.08, 22.296], [4.235, 10.332, 21.809], [7.159, 8.279, 16.382], [5.679, 3.494, 18.364], [1.51, 6.826, 22.005], [1.835, 1.574, 23.816], [9.53, 1.582, 23.754], [4.985, 10.102, 17.822], [0.396, 5.077, 22.287], [7.76, 10.086, 18.39], [7.089, 8.581, 23.817], [1.834, 5.074, 23.817], [10.237, 0.206, 18.071], [2.669, 8.645, 20.152], [8.182, 1.944, 19.369], [1.425, 1.399, 18.305], [0.399, 8.576, 22.285], [4.231, 6.832, 21.81], [5.27, 5.223, 20.23], [4.939, 6.923, 18.034], [0.167, 1.568, 20.183], [9.776, 1.796, 15.164], [2.959, 4.785, 19.426], [8.798, 9.208, 16.945], [0.4, 1.576, 22.284], [7.09, 1.579, 23.816], [9.836, 5.521, 17.652], [8.8, 5.725, 14.9], [9.142, 0.201, 19.718], [4.226, 3.198, 19.668], [1.835, 8.578, 23.816], [3.54, 7.765, 15.591], [6.759, 6.829, 22.006], [1.512, 10.327, 21.999], [1.406, 5.014, 18.225], [10.258, 8.068, 17.825], [2.908, 5.883, 13.845], [9.528, 5.082, 23.762], [9.503, 3.406, 19.726], [9.53, 8.578, 23.757], [8.236, 6.828, 23.389], [4.23, 3.335, 21.811], [9.482, 6.83, 21.8], [7.088, 5.079, 23.819], [2.98, 3.325, 23.395], [8.236, 10.328, 23.386], [5.647, 1.579, 22.294], [9.485, 10.33, 21.8], [2.982, 10.326, 23.392], [7.66, 7.24, 18.94], [6.505, 5.546, 18.63], [5.38, 1.395, 20.049], [3.825, 6.922, 19.769], [2.982, 6.826, 23.395], [5.648, 8.58, 22.294], [4.023, 10.212, 19.68], [8.16, 4.875, 19.652], [0.237, 5.151, 20.115], [5.262, 8.498, 16.669], [2.825, 2.114, 15.67], [3.602, 0.723, 15.015], [7.062, 5.168, 16.791], [1.283, 8.616, 18.851], [2.281, 6.602, 15.401], [5.443, 6.89, 12.015], [6.46, 1.46, 17.865], [4.102, 7.945, 13.272], [10.256, 5.883, 14.012], [1.98, 6.99, 18.561], [5.288, 0.532, 14.486], [1.124, 1.654, 15.942], [8.699, 4.881, 16.424], [6.302, 1.312, 15.637], [2.23, 9.964, 18.159], [0.467, 3.213, 18.282], [5.356, 0.801, 12.719], [9.115, 0.027, 15.521], [9.55, 2.246, 13.263], [0.728, 4.438, 14.342], [2.867, 1.558, 19.726], [3.093, 2.436, 17.37], [3.095, 3.294, 14.413]]}, "structure_after_r2SCAN": {"cell_angstrom": [10.5, 10.5, 29.0], "elements": "O Si O O Si Si O O O O O Si O Si O Si O O Si O O O O Si Si O Si O Si O Si O O O Si Si O O Si O O O Si O Si O Si Si Si O O O Si Si O O O Si O O O O O O O Si O O O O O O O O O Hf Hf O O O O O O O O Hf O O O O O O O Hf O O O O O O Hf Hf O O O O Hf O Hf Hf O O O Hf Hf O O O O Hf O O O Hf O Hf O O O Hf Hf Hf O Hf O Hf O Hf Hf Hf Hf O O Hf Ge O O Ge Ge O Y Y Ge O Ge O Ge O O O O O O O O O O", "tags": "10000011001001100010110110111100101010111001000100110000111000100000101021221112222212211222121221111221111112211112122111212222222222111122111111111111111111111111111", "positions_angstrom": [[8.576, 9.418, 9.631], [5.124, 1.172, 6.203], [5.323, 3.706, 8.541], [8.865, 1.651, 5.906], [7.66, 2.62, 6.425], [10.136, 1.412, 6.876], [8.467, 0.15, 11.967], [3.895, 0.249, 10.425], [8.237, 4.099, 6.172], [4.528, 6.225, 8.547], [2.261, 8.92, 12.582], [8.641, 9.618, 8.033], [7.549, 8.554, 5.181], [4.715, 1.348, 11.254], [3.66, 2.538, 11.508], [0.167, 6.698, 8.567], [8.772, 8.165, 7.331], [3.753, 8.69, 9.008], [2.907, 9.997, 9.388], [9.89, 0.076, 7.754], [9.745, 4.301, 10.08], [4.916, 9.303, 14.567], [0.75, 8.021, 7.771], [9.238, 5.681, 10.753], [1.091, 9.582, 11.728], [2.434, 0.303, 8.067], [6.644, 7.128, 11.064], [7.626, 5.854, 10.683], [2.533, 3.453, 10.826], [3.281, 4.534, 9.932], [5.025, 7.752, 8.591], [9.002, 6.321, 5.362], [5.966, 1.819, 10.3], [10.246, 2.674, 7.904], [9.649, 1.253, 11.915], [6.013, 2.256, 8.738], [0.627, 0.596, 12.206], [3.163, 4.462, 7.144], [10.359, 2.908, 9.526], [1.759, 4.155, 12.052], [7.639, 8.186, 11.8], [3.552, 1.296, 5.823], [1.809, 5.321, 6.841], [0.326, 7.197, 14.753], [9.44, 5.14, 6.391], [1.423, 5.681, 8.394], [2.34, 0.419, 6.457], [1.877, 4.407, 13.616], [8.935, 7.883, 5.722], [7.305, 10.165, 7.308], [1.548, 9.652, 10.17], [8.37, 3.304, 16.058], [4.047, 4.688, 8.536], [1.264, 8.144, 6.222], [5.156, 1.198, 7.841], [0.493, 4.634, 6.121], [6.2, 7.858, 9.675], [8.719, 9.226, 11.237], [9.575, 1.805, 10.398], [9.471, 5.82, 7.868], [0.996, 1.225, 6.051], [10.416, 8.448, 5.318], [9.729, 5.856, 12.27], [2.024, 6.709, 5.975], [6.22, 2.295, 5.713], [6.49, 9.203, 6.26], [7.465, 2.416, 8.029], [5.609, 8.139, 7.116], [10.085, 6.886, 10.03], [2.268, 9.375, 5.934], [1.434, 2.734, 9.898], [5.518, 10.246, 5.525], [3.501, 5.188, 23.614], [1.766, 5.321, 16.418], [5.986, 10.437, 21.847], [7.461, 3.438, 23.234], [8.666, 6.853, 19.304], [4.436, 8.649, 20.052], [9.725, 8.759, 19.986], [0.736, 3.434, 21.848], [3.503, 8.686, 23.611], [5.983, 3.438, 21.851], [8.708, 3.446, 21.646], [3.504, 1.687, 23.612], [10.187, 8.765, 11.756], [4.871, 5.188, 22.141], [3.461, 10.439, 21.654], [6.674, 8.323, 16.27], [5.001, 3.601, 18.227], [0.736, 6.934, 21.85], [1.061, 1.682, 23.662], [8.756, 1.69, 23.6], [4.33, 10.16, 17.724], [-0.378, 5.185, 22.133], [7.122, 10.182, 18.189], [6.315, 8.689, 23.662], [1.06, 5.182, 23.663], [9.56, 0.365, 17.887], [1.944, 8.732, 20.028], [7.487, 2.039, 19.221], [0.766, 1.506, 18.166], [-0.375, 8.683, 22.131], [3.457, 6.94, 21.656], [4.551, 5.331, 20.068], [4.294, 7.0, 17.906], [-0.553, 1.67, 20.032], [9.338, 1.942, 15.023], [2.229, 4.874, 19.298], [8.24, 9.409, 16.718], [-0.374, 1.684, 22.13], [6.316, 1.686, 23.661], [9.181, 5.672, 17.478], [8.356, 5.83, 14.693], [8.454, 0.296, 19.544], [3.497, 3.289, 19.487], [1.061, 8.686, 23.662], [3.156, 7.8, 15.509], [5.985, 6.937, 21.852], [0.738, 10.435, 21.845], [0.712, 5.144, 18.069], [9.586, 8.218, 17.671], [2.562, 5.9, 13.807], [8.754, 5.19, 23.607], [8.824, 3.497, 19.564], [8.756, 8.686, 23.602], [7.462, 6.936, 23.235], [3.456, 3.443, 21.656], [8.708, 6.938, 21.646], [6.314, 5.187, 23.664], [2.206, 3.433, 23.24], [7.462, 10.436, 23.232], [4.873, 1.687, 22.14], [8.712, 10.438, 21.646], [2.208, 10.434, 23.238], [6.911, 7.315, 18.884], [5.807, 5.583, 18.446], [4.639, 1.502, 19.906], [3.137, 7.014, 19.611], [2.208, 6.933, 23.24], [4.874, 8.688, 22.14], [3.28, 10.307, 19.535], [7.473, 4.939, 19.429], [-0.489, 5.261, 19.962], [4.778, 8.574, 16.61], [2.396, 2.107, 15.614], [3.138, 0.744, 14.861], [6.437, 5.305, 16.585], [0.585, 8.709, 18.72], [1.904, 6.642, 15.332], [5.372, 6.865, 11.987], [5.753, 1.527, 17.798], [3.918, 7.83, 13.211], [9.904, 5.911, 13.951], [1.295, 7.1, 18.403], [4.854, 0.553, 14.408], [0.661, 1.734, 15.866], [8.077, 5.025, 16.22], [5.787, 1.335, 15.62], [1.538, 10.068, 18.047], [-0.178, 3.323, 18.125], [5.22, 0.843, 12.706], [8.623, 0.182, 15.268], [9.383, 2.306, 13.112], [0.372, 4.452, 14.266], [2.123, 1.659, 19.652], [2.621, 2.395, 17.335], [2.747, 3.352, 14.45]]}, "run_times": ["melt and quench of 2 cells with the learned potential PET-MAD, 64 runs (167 atoms): 2,322 to 6,673 s each on 4 vCPUs (AMD EPYC, Intel Xeon).", "r²SCAN relaxation, 127 runs (167 atoms): 107 to 737 s each on 16 vCPUs (AMD EPYC, Intel Xeon).", "HSE06 single point, 4 runs (167 atoms): 471 to 529 s each on 16 vCPUs (AMD EPYC)."]}